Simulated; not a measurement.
{"material": "amorphous P₀.₉Pr₀.₁O₂.₄ on GaN", "family": "amorphous insulators on GaN and silicon carbide", "design": {"channel": "GaN", "host": "P", "guest": "Pr", "share": 0.1, "nitrogen": 0}, "what": "one periodic stack of amorphous P₀.₉Pr₀.₁O₂.₄ and GaN(0001), with two interfaces", "formula": "Ga120Pr3H18N120O86P29", "method": "Quenched from the melt with the learned potential PET-MAD, and partly relaxed in r²SCAN (our DFT code) with the channel's inner planes held. The barriers use this stack's line-up, HSE06 edges for the channel, and dielectric-dependent PBE0 edges for the vibrating glass. The channel is two mirrored halves, whose backs are capped with hydrogen and face each other across a gap.", "check_against_measurements": {"summary": "Barriers for holes were compared with 18 photoemission values from three groups, mostly of simple oxides on GaN. A change of insulator within one group's values was 0.63 eV off, against 1.03 eV for predicting no change, but among the metal oxides alone it was hardly better than predicting no change. Barriers for electrons failed the same check (1.6 eV off, no better than no change), and oxynitrides, the interface's own dipole and the other properties are unchecked.", "properties": {"barrier for holes": {"bar": "missed, with an error in a change of 0.63 eV, where 0.5 was allowed and predicting no change gives 1.03", "least_change_taken_as_resolved": "0.65 eV"}}, "failed": {"barrier for electrons": "an error in a change of 1.63 eV, against a bar of 0.50 and 1.60 for predicting no change"}}, "known_limit": "Against 12 measured cases on GaN and SiC, ten of this method's conduction edges were within about 0.8 eV, as often high as low. MgO's was about 3 eV too low, and that of an oxide of Al and Ti 1.5 eV too high. So a change in the barrier for electrons between insulators was no better than predicting none. Where our DFT code holds a lanthanide's 4f shell in the core, it uses pslibrary's PAW files with an added f projector. That projector was set by agreement with VASP, so a repeat in VASP isn't wholly independent.", "caveats": ["The learned potential treated Pr as La. DFT has Pr with its 4f shell in the core, so the edges leave out any 4f levels.", "By our own rule, a cell is partly crystallised if its cations' strongest Bragg peak is over half a perfect crystal's. Glassy ones have 0.15 to 0.4 of it, and some lie between.", "The hybrid's gaps of these glasses can miss those of real films by about 2 eV either way. Silica's is 9.9 eV against a measured 8.9 (Afanas'ev and Stesmans, 2000), and MgO's barriers on GaN are 2.3 eV for holes and 0.1 for electrons, against a measured 1.2 and 2.8 (Supardan and colleagues, 2019)."], "quench_ps": 13.8, "partly_crystallised": false, "strongest_bragg_peak_of_the_cations": 0.261, "barriers_ev": {"electrons": 6.739, "holes": -0.438}, "r2scan_gap_at_one_k_point_ev": 0.08, "largest_force_left_ev_angstrom": 0.251, "structure_from_learned_potential": {"lattice_angstrom": [[9.567, 5.524, 0.0], [-9.567, 5.524, 0.0], [0.0, 0.0, 49.664]], "sites_fractional": [["Ga", 0.0033, 0.5037, 0.5649], ["Ga", 0.1673, 0.8344, 0.564], ["Ga", 0.003, 0.9982, 0.5647], ["Ga", 0.1649, 0.3277, 0.564], ["Ga", 0.3288, 0.6588, 0.5654], ["Ga", 0.3381, 0.169, 0.5643], ["Ga", 0.5008, 0.5001, 0.5613], ["Ga", 0.6664, 0.8297, 0.5658], ["Ga", 0.5053, 0.9996, 0.5648], ["Ga", 0.6648, 0.3309, 0.5641], ["Ga", 0.83, 0.6643, 0.564], ["Ga", 0.8404, 0.1735, 0.5666], ["N", 0.1696, 0.6703, 0.5518], ["N", 0.3379, 0.0005, 0.5527], ["N", 0.1692, 0.1616, 0.5514], ["N", 0.3306, 0.4954, 0.5515], ["N", 0.4981, 0.8275, 0.5534], ["N", 0.5008, 0.3328, 0.5507], ["N", 0.668, 0.6685, 0.55], ["N", 0.8346, 0.0008, 0.5544], ["N", 0.6716, 0.1672, 0.5523], ["N", 0.8335, 0.4981, 0.553], ["N", 0.9985, 0.8295, 0.5518], ["N", 0.0036, 0.3385, 0.5515], ["Ga", 0.1672, 0.6671, 0.5125], ["Ga", 0.3343, 0.0002, 0.5128], ["Ga", 0.1672, 0.166, 0.5123], ["Ga", 0.3323, 0.4994, 0.5123], ["Ga", 0.4996, 0.832, 0.5132], ["Ga", 0.5, 0.3329, 0.5118], ["Ga", 0.6673, 0.6677, 0.5117], ["Ga", 0.8333, 0.0003, 0.5135], ["Ga", 0.668, 0.1669, 0.5129], ["Ga", 0.8336, 0.4997, 0.5128], ["Ga", 0.9996, 0.8327, 0.5124], ["Ga", 0.0002, 0.3341, 0.5126], ["N", 0.0, 0.5, 0.4998], ["N", 0.1667, 0.8333, 0.4998], ["N", 0.0, 0.0, 0.4998], ["N", 0.1667, 0.3333, 0.4998], ["N", 0.3333, 0.6667, 0.4998], ["N", 0.3333, 0.1667, 0.4998], ["N", 0.5, 0.5, 0.4998], ["N", 0.6667, 0.8333, 0.4998], ["N", 0.5, 0.0, 0.4998], ["N", 0.6667, 0.3333, 0.4998], ["N", 0.8333, 0.6667, 0.4998], ["N", 0.8333, 0.1667, 0.4998], ["Ga", 0.0, 0.5, 0.4604], ["Ga", 0.1667, 0.8333, 0.4604], ["Ga", 0.0, 0.0, 0.4604], ["Ga", 0.1667, 0.3333, 0.4604], ["Ga", 0.3333, 0.6667, 0.4604], ["Ga", 0.3333, 0.1667, 0.4604], ["Ga", 0.5, 0.5, 0.4604], ["Ga", 0.6667, 0.8333, 0.4604], ["Ga", 0.5, 0.0, 0.4604], ["Ga", 0.6667, 0.3333, 0.4604], ["Ga", 0.8333, 0.6667, 0.4604], ["Ga", 0.8333, 0.1667, 0.4604], ["N", 0.1667, 0.6667, 0.4475], ["N", 0.3333, 1.0, 0.4475], ["N", 0.1667, 0.1667, 0.4475], ["N", 0.3333, 0.5, 0.4475], ["N", 0.5, 0.8333, 0.4475], ["N", 0.5, 0.3333, 0.4475], ["N", 0.6667, 0.6667, 0.4475], ["N", 0.8333, 1.0, 0.4475], ["N", 0.6667, 0.1667, 0.4475], ["N", 0.8333, 0.5, 0.4475], ["N", 0.0, 0.8333, 0.4475], ["N", 1.0, 0.3333, 0.4475], ["Ga", 0.1667, 0.6667, 0.4081], ["Ga", 0.3333, 1.0, 0.4081], ["Ga", 0.1667, 0.1667, 0.4081], ["Ga", 0.3333, 0.5, 0.4081], ["Ga", 0.5, 0.8333, 0.4081], ["Ga", 0.5, 0.3333, 0.4081], ["Ga", 0.6667, 0.6667, 0.4081], ["Ga", 0.8333, 1.0, 0.4081], ["Ga", 0.6667, 0.1667, 0.4081], ["Ga", 0.8333, 0.5, 0.4081], ["Ga", 0.0, 0.8333, 0.4081], ["Ga", 1.0, 0.3333, 0.4081], ["N", 0.0, 0.5, 0.3952], ["N", 0.1667, 0.8333, 0.3952], ["N", 0.0, 0.0, 0.3952], ["N", 0.1667, 0.3333, 0.3952], ["N", 0.3333, 0.6667, 0.3952], ["N", 0.3333, 0.1667, 0.3952], ["N", 0.5, 0.5, 0.3952], ["N", 0.6667, 0.8333, 0.3952], ["N", 0.5, 0.0, 0.3952], ["N", 0.6667, 0.3333, 0.3952], ["N", 0.8333, 0.6667, 0.3952], ["N", 0.8333, 0.1667, 0.3952], ["Ga", 0.0, 0.5, 0.3558], ["Ga", 0.1667, 0.8333, 0.3558], ["Ga", 0.0, 0.0, 0.3558], ["Ga", 0.1667, 0.3333, 0.3558], ["Ga", 0.3333, 0.6667, 0.3558], ["Ga", 0.3333, 0.1667, 0.3558], ["Ga", 0.5, 0.5, 0.3558], ["Ga", 0.6667, 0.8333, 0.3558], ["Ga", 0.5, 0.0, 0.3558], ["Ga", 0.6667, 0.3333, 0.3558], ["Ga", 0.8333, 0.6667, 0.3558], ["Ga", 0.8333, 0.1667, 0.3558], ["N", 0.1667, 0.6667, 0.3429], ["N", 0.3333, 1.0, 0.3429], ["N", 0.1667, 0.1667, 0.3429], ["N", 0.3333, 0.5, 0.3429], ["N", 0.5, 0.8333, 0.3429], ["N", 0.5, 0.3333, 0.3429], ["N", 0.6667, 0.6667, 0.3429], ["N", 0.8333, 1.0, 0.3429], ["N", 0.6667, 0.1667, 0.3429], ["N", 0.8333, 0.5, 0.3429], ["N", 0.0, 0.8333, 0.3429], ["N", 1.0, 0.3333, 0.3429], ["H", 0.3333, 1.0, 0.3223], ["H", 0.1667, 0.1667, 0.3223], ["H", 0.3333, 0.5, 0.3223], ["H", 0.5, 0.8333, 0.3223], ["H", 0.6667, 0.6667, 0.3223], ["H", 0.6667, 0.1667, 0.3223], ["H", 0.8333, 0.5, 0.3223], ["H", 0.0, 0.8333, 0.3223], ["H", 1.0, 0.3333, 0.3223], ["Ga", 0.0011, 0.5009, 0.0009], ["Ga", 0.1681, 0.8413, 0.0], ["Ga", 0.9968, 0.9975, 0.0031], ["Ga", 0.1636, 0.3259, 0.9999], ["Ga", 0.3394, 0.6716, 0.9993], ["Ga", 0.3364, 0.1699, 0.0009], ["Ga", 0.5006, 0.5006, 0.0062], ["Ga", 0.6655, 0.8366, 0.0014], ["Ga", 0.5017, 0.9958, 0.0001], ["Ga", 0.6716, 0.3338, 0.001], ["Ga", 0.8339, 0.6661, 0.9995], ["Ga", 0.8332, 0.1685, 0.9999], ["N", 0.1697, 0.6715, 0.0106], ["N", 0.3376, 0.004, 0.0123], ["N", 0.1673, 0.1635, 0.0137], ["N", 0.3302, 0.497, 0.0116], ["N", 0.4992, 0.8319, 0.0151], ["N", 0.505, 0.3353, 0.0132], ["N", 0.6681, 0.6683, 0.0125], ["N", 0.833, 0.0032, 0.0133], ["N", 0.6653, 0.1645, 0.0132], ["N", 0.8351, 0.5029, 0.0135], ["N", 0.998, 0.83, 0.0136], ["N", 0.0034, 0.3339, 0.0129], ["Ga", 0.1673, 0.6676, 0.0517], ["Ga", 0.3345, 0.0003, 0.0522], ["Ga", 0.167, 0.1665, 0.0529], ["Ga", 0.3312, 0.4999, 0.0527], ["Ga", 0.4998, 0.8335, 0.0532], ["Ga", 0.5011, 0.3322, 0.0533], ["Ga", 0.6688, 0.6686, 0.053], ["Ga", 0.833, 0.0011, 0.0527], ["Ga", 0.6664, 0.1656, 0.0524], ["Ga", 0.8337, 0.5007, 0.0526], ["Ga", 0.9999, 0.8322, 0.0528], ["Ga", 0.0001, 0.3329, 0.0524], ["N", 0.0, 0.5, 0.0652], ["N", 0.1667, 0.8333, 0.0652], ["N", 0.0, 0.0, 0.0652], ["N", 0.1667, 0.3333, 0.0652], ["N", 0.3333, 0.6667, 0.0652], ["N", 0.3333, 0.1667, 0.0652], ["N", 0.5, 0.5, 0.0652], ["N", 0.6667, 0.8333, 0.0652], ["N", 0.5, 0.0, 0.0652], ["N", 0.6667, 0.3333, 0.0652], ["N", 0.8333, 0.6667, 0.0652], ["N", 0.8333, 0.1667, 0.0652], ["Ga", 0.0, 0.5, 0.1046], ["Ga", 0.1667, 0.8333, 0.1046], ["Ga", 0.0, 0.0, 0.1046], ["Ga", 0.1667, 0.3333, 0.1046], ["Ga", 0.3333, 0.6667, 0.1046], ["Ga", 0.3333, 0.1667, 0.1046], ["Ga", 0.5, 0.5, 0.1046], ["Ga", 0.6667, 0.8333, 0.1046], ["Ga", 0.5, 0.0, 0.1046], ["Ga", 0.6667, 0.3333, 0.1046], ["Ga", 0.8333, 0.6667, 0.1046], ["Ga", 0.8333, 0.1667, 0.1046], ["N", 0.1667, 0.6667, 0.1175], ["N", 0.3333, 1.0, 0.1175], ["N", 0.1667, 0.1667, 0.1175], ["N", 0.3333, 0.5, 0.1175], ["N", 0.5, 0.8333, 0.1175], ["N", 0.5, 0.3333, 0.1175], ["N", 0.6667, 0.6667, 0.1175], ["N", 0.8333, 1.0, 0.1175], ["N", 0.6667, 0.1667, 0.1175], ["N", 0.8333, 0.5, 0.1175], ["N", 0.0, 0.8333, 0.1175], ["N", 1.0, 0.3333, 0.1175], ["Ga", 0.1667, 0.6667, 0.1569], ["Ga", 0.3333, 1.0, 0.1569], ["Ga", 0.1667, 0.1667, 0.1569], ["Ga", 0.3333, 0.5, 0.1569], ["Ga", 0.5, 0.8333, 0.1569], ["Ga", 0.5, 0.3333, 0.1569], ["Ga", 0.6667, 0.6667, 0.1569], ["Ga", 0.8333, 1.0, 0.1569], ["Ga", 0.6667, 0.1667, 0.1569], ["Ga", 0.8333, 0.5, 0.1569], ["Ga", 0.0, 0.8333, 0.1569], ["Ga", 1.0, 0.3333, 0.1569], ["N", 0.0, 0.5, 0.1698], ["N", 0.1667, 0.8333, 0.1698], ["N", 0.0, 0.0, 0.1698], ["N", 0.1667, 0.3333, 0.1698], ["N", 0.3333, 0.6667, 0.1698], ["N", 0.3333, 0.1667, 0.1698], ["N", 0.5, 0.5, 0.1698], ["N", 0.6667, 0.8333, 0.1698], ["N", 0.5, 0.0, 0.1698], ["N", 0.6667, 0.3333, 0.1698], ["N", 0.8333, 0.6667, 0.1698], ["N", 0.8333, 0.1667, 0.1698], ["Ga", 0.0, 0.5, 0.2092], ["Ga", 0.1667, 0.8333, 0.2092], ["Ga", 0.0, 0.0, 0.2092], ["Ga", 0.1667, 0.3333, 0.2092], ["Ga", 0.3333, 0.6667, 0.2092], ["Ga", 0.3333, 0.1667, 0.2092], ["Ga", 0.5, 0.5, 0.2092], ["Ga", 0.6667, 0.8333, 0.2092], ["Ga", 0.5, 0.0, 0.2092], ["Ga", 0.6667, 0.3333, 0.2092], ["Ga", 0.8333, 0.6667, 0.2092], ["Ga", 0.8333, 0.1667, 0.2092], ["N", 0.1667, 0.6667, 0.2221], ["N", 0.3333, 1.0, 0.2221], ["N", 0.1667, 0.1667, 0.2221], ["N", 0.3333, 0.5, 0.2221], ["N", 0.5, 0.8333, 0.2221], ["N", 0.5, 0.3333, 0.2221], ["N", 0.6667, 0.6667, 0.2221], ["N", 0.8333, 1.0, 0.2221], ["N", 0.6667, 0.1667, 0.2221], ["N", 0.8333, 0.5, 0.2221], ["N", 0.0, 0.8333, 0.2221], ["N", 1.0, 0.3333, 0.2221], ["H", 0.3333, 1.0, 0.2426], ["H", 0.1667, 0.1667, 0.2426], ["H", 0.3333, 0.5, 0.2426], ["H", 0.5, 0.8333, 0.2426], ["H", 0.6667, 0.6667, 0.2426], ["H", 0.6667, 0.1667, 0.2426], ["H", 0.8333, 0.5, 0.2426], ["H", 0.0, 0.8333, 0.2426], ["H", 1.0, 0.3333, 0.2426], ["O", 0.5207, 0.5195, 0.598], ["Pr", 0.4972, 0.375, 0.7844], ["O", 0.8494, 0.5747, 0.919], ["O", 0.7712, 0.2423, 0.8303], ["O", 0.8326, 0.4327, 0.8776], ["O", 0.0098, 0.0201, 0.811], ["O", 0.009, 0.6949, 0.7119], ["O", 0.8864, 0.2239, 0.602], ["O", 0.7054, 0.6397, 0.8562], ["O", 0.6374, 0.7871, 0.696], ["O", 0.3905, 0.8689, 0.6353], ["O", 0.822, 0.7523, 0.7171], ["O", 0.2081, 0.1633, 0.8428], ["P", 0.5127, 0.8337, 0.9523], ["O", 0.5097, 0.9182, 0.7095], ["Pr", 0.6015, 0.7979, 0.8797], ["O", 0.255, 0.2088, 0.7929], ["O", 0.1885, 0.6449, 0.6445], ["P", 0.8748, 0.77, 0.8554], ["O", 0.9262, 0.4757, 0.7386], ["O", 0.9693, 0.4714, 0.9644], ["O", 0.9227, 0.6471, 0.6549], ["O", 0.6073, 0.5992, 0.806], ["O", 0.1684, 0.9096, 0.9645], ["P", 0.4765, 0.6581, 0.7507], ["P", 0.8322, 0.4982, 0.6614], ["P", 0.6519, 0.6449, 0.61], ["O", 0.6447, 0.7616, 0.7459], ["O", 0.0361, 0.5581, 0.6015], ["O", 0.3658, 0.2686, 0.8816], ["O", 0.4075, 0.1222, 0.8486], ["P", 0.0727, 0.9457, 0.9486], ["P", 0.9105, 0.4866, 0.9033], ["O", 0.7446, 0.4876, 0.8232], ["P", 0.9637, 0.7781, 0.7312], ["O", 0.4546, 0.3646, 0.8347], ["O", 0.8694, 0.8874, 0.8686], ["O", 0.7939, 0.3809, 0.643], ["O", 0.407, 0.725, 0.6729], ["P", 0.5579, 0.4787, 0.6597], ["O", 0.5242, 0.8367, 0.9227], ["P", 0.3854, 0.0433, 0.8196], ["O", 0.6802, 0.4776, 0.674], ["P", 0.3068, 0.7775, 0.6607], ["O", 0.7316, 0.7222, 0.9192], ["O", 0.4927, 0.3472, 0.639], ["O", 0.7041, 0.337, 0.9645], ["P", 0.8335, 0.6924, 0.9317], ["O", 0.7156, 0.435, 0.7646], ["P", 0.9965, 0.545, 0.7106], ["O", 0.9537, 0.5256, 0.788], ["P", 0.8323, 0.1948, 0.8515], ["O", 0.2174, 0.6792, 0.8387], ["O", 0.3111, 0.3445, 0.9236], ["P", 0.7151, 0.6057, 0.8245], ["O", 0.4908, 0.9541, 0.964], ["O", 0.9889, 0.1507, 0.6412], ["O", 0.4979, 0.1282, 0.6368], ["O", 0.6557, 0.7821, 0.6028], ["P", 0.1131, 0.939, 0.6182], ["O", 0.4758, 0.7401, 0.8382], ["O", 0.8379, 0.3457, 0.923], ["O", 0.1327, 0.2669, 0.5987], ["Pr", 0.973, 0.5152, 0.8362], ["P", 0.4488, 0.4035, 0.9019], ["O", 0.9731, 0.7209, 0.8633], ["P", 0.1494, 0.554, 0.6185], ["O", 0.8342, 0.9902, 0.7243], ["O", 0.3873, 0.6925, 0.9635], ["O", 0.7878, 0.6512, 0.6007], ["O", 0.3608, 0.1761, 0.6023], ["P", 0.3682, 0.7824, 0.8451], ["O", 0.9913, 0.833, 0.9273], ["O", 0.4084, 0.9207, 0.8247], ["O", 0.476, 0.1458, 0.7992], ["O", 0.1494, 0.9767, 0.6459], ["P", 0.2509, 0.242, 0.9468], ["O", 0.4174, 0.6575, 0.7207], ["O", 0.624, 0.3116, 0.6005], ["O", 0.6355, 0.6177, 0.6408], ["O", 0.0625, 0.5599, 0.905], ["O", 0.6483, 0.0173, 0.6486], ["P", 0.8711, 0.5219, 0.7639], ["O", 0.9109, 0.6802, 0.7573], ["O", 0.974, 0.9697, 0.9661], ["O", 0.169, 0.8612, 0.6018], ["P", 0.5396, 0.0078, 0.6311], ["O", 0.8747, 0.4593, 0.6904], ["P", 0.0151, 0.2461, 0.6191], ["O", 0.0675, 0.9209, 0.7369], ["O", 0.0881, 0.4073, 0.631], ["O", 0.4581, 0.5312, 0.8904], ["O", 0.559, 0.3927, 0.916], ["O", 0.2512, 0.8374, 0.6792], ["P", 0.1611, 0.0949, 0.8117], ["O", 0.9823, 0.2983, 0.857], ["O", 0.3583, 0.2343, 0.965], ["O", 0.2824, 0.6019, 0.6017], ["P", 0.498, 0.2433, 0.6188], ["O", 0.8253, 0.6681, 0.9623], ["O", 0.4261, 0.7173, 0.7711], ["P", 0.8369, 0.3397, 0.9539], ["O", 0.1561, 0.2789, 0.9629], ["O", 0.8376, 0.2069, 0.9632], ["P", 0.4912, 0.7852, 0.7008], ["O", 0.7506, 0.0637, 0.867], ["O", 0.1274, 0.5491, 0.7054], ["P", 0.3652, 0.2403, 0.851], ["O", 0.1636, 0.0893, 0.9332], ["O", 0.4505, 0.4785, 0.6762], ["O", 0.0173, 0.9711, 0.6019], ["O", 0.5555, 0.0087, 0.6004], ["O", 0.2245, 0.9865, 0.8142], ["O", 0.649, 0.8497, 0.9654], ["P", 0.7433, 0.8414, 0.7214], ["O", 0.4569, 0.5133, 0.7543], ["O", 0.8599, 0.7539, 0.8227], ["O", 0.4045, 0.8421, 0.8733]]}, "structure_after_r2scan": {"lattice_angstrom": [[9.567, 5.524, 0.0], [-9.567, 5.524, 0.0], [0.0, 0.0, 49.664]], "sites_fractional": [["Ga", 0.0017, 0.5034, 0.5655], ["Ga", 0.1664, 0.8353, 0.5644], ["Ga", 0.0014, 0.9982, 0.5644], ["Ga", 0.1639, 0.3284, 0.5644], ["Ga", 0.3269, 0.6584, 0.5658], ["Ga", 0.3378, 0.1693, 0.5649], ["Ga", 0.5003, 0.5003, 0.5615], ["Ga", 0.6653, 0.8297, 0.5662], ["Ga", 0.5049, 0.9993, 0.5653], ["Ga", 0.6635, 0.3304, 0.5646], ["Ga", 0.8291, 0.6643, 0.564], ["Ga", 0.8388, 0.1738, 0.5671], ["N", 0.1683, 0.6706, 0.552], ["N", 0.3375, 0.0008, 0.5529], ["N", 0.169, 0.1624, 0.5517], ["N", 0.3301, 0.4959, 0.5517], ["N", 0.4968, 0.8269, 0.5535], ["N", 0.5003, 0.3331, 0.5507], ["N", 0.6674, 0.6689, 0.55], ["N", 0.8332, 0.0011, 0.5542], ["N", 0.6707, 0.1673, 0.5522], ["N", 0.8324, 0.4979, 0.553], ["N", 0.9979, 0.8297, 0.5516], ["N", 0.0028, 0.3389, 0.5516], ["Ga", 0.167, 0.6672, 0.5128], ["Ga", 0.3343, 0.0003, 0.5131], ["Ga", 0.1674, 0.1663, 0.5126], ["Ga", 0.3322, 0.4994, 0.5125], ["Ga", 0.4994, 0.8318, 0.5135], ["Ga", 0.5, 0.3329, 0.512], ["Ga", 0.6673, 0.6678, 0.5118], ["Ga", 0.8329, 0.0004, 0.5137], ["Ga", 0.668, 0.167, 0.5131], ["Ga", 0.8334, 0.4995, 0.5131], ["Ga", 0.9996, 0.8326, 0.5125], ["Ga", 0.0002, 0.3342, 0.5128], ["N", 0.0, 0.5, 0.4998], ["N", 0.1667, 0.8333, 0.4998], ["N", 0.0, 0.0, 0.4998], ["N", 0.1667, 0.3333, 0.4998], ["N", 0.3333, 0.6667, 0.4998], ["N", 0.3333, 0.1667, 0.4998], ["N", 0.5, 0.5, 0.4998], ["N", 0.6667, 0.8333, 0.4998], ["N", 0.5, 0.0, 0.4998], ["N", 0.6667, 0.3333, 0.4998], ["N", 0.8333, 0.6667, 0.4998], ["N", 0.8333, 0.1667, 0.4998], ["Ga", 0.0, 0.5, 0.4604], ["Ga", 0.1667, 0.8333, 0.4604], ["Ga", 0.0, 0.0, 0.4604], ["Ga", 0.1667, 0.3333, 0.4604], ["Ga", 0.3333, 0.6667, 0.4604], ["Ga", 0.3333, 0.1667, 0.4604], ["Ga", 0.5, 0.5, 0.4604], ["Ga", 0.6667, 0.8333, 0.4604], ["Ga", 0.5, 0.0, 0.4604], ["Ga", 0.6667, 0.3333, 0.4604], ["Ga", 0.8333, 0.6667, 0.4604], ["Ga", 0.8333, 0.1667, 0.4604], ["N", 0.1667, 0.6667, 0.4475], ["N", 0.3333, 1.0, 0.4475], ["N", 0.1667, 0.1667, 0.4475], ["N", 0.3333, 0.5, 0.4475], ["N", 0.5, 0.8333, 0.4475], ["N", 0.5, 0.3333, 0.4475], ["N", 0.6667, 0.6667, 0.4475], ["N", 0.8333, 1.0, 0.4475], ["N", 0.6667, 0.1667, 0.4475], ["N", 0.8333, 0.5, 0.4475], ["N", 0.0, 0.8333, 0.4475], ["N", 1.0, 0.3333, 0.4475], ["Ga", 0.1667, 0.6667, 0.4081], ["Ga", 0.3333, 1.0, 0.4081], ["Ga", 0.1667, 0.1667, 0.4081], ["Ga", 0.3333, 0.5, 0.4081], ["Ga", 0.5, 0.8333, 0.4081], ["Ga", 0.5, 0.3333, 0.4081], ["Ga", 0.6667, 0.6667, 0.4081], ["Ga", 0.8333, 1.0, 0.4081], ["Ga", 0.6667, 0.1667, 0.4081], ["Ga", 0.8333, 0.5, 0.4081], ["Ga", 0.0, 0.8333, 0.4081], ["Ga", 1.0, 0.3333, 0.4081], ["N", 0.0, 0.5, 0.3952], ["N", 0.1667, 0.8333, 0.3952], ["N", 0.0, 0.0, 0.3952], ["N", 0.1667, 0.3333, 0.3952], ["N", 0.3333, 0.6667, 0.3952], ["N", 0.3333, 0.1667, 0.3952], ["N", 0.5, 0.5, 0.3952], ["N", 0.6667, 0.8333, 0.3952], ["N", 0.5, 0.0, 0.3952], ["N", 0.6667, 0.3333, 0.3952], ["N", 0.8333, 0.6667, 0.3952], ["N", 0.8333, 0.1667, 0.3952], ["Ga", 0.0, 0.5, 0.3558], ["Ga", 0.1667, 0.8333, 0.3558], ["Ga", 0.0, 0.0, 0.3558], ["Ga", 0.1667, 0.3333, 0.3558], ["Ga", 0.3333, 0.6667, 0.3558], ["Ga", 0.3333, 0.1667, 0.3558], ["Ga", 0.5, 0.5, 0.3558], ["Ga", 0.6667, 0.8333, 0.3558], ["Ga", 0.5, 0.0, 0.3558], ["Ga", 0.6667, 0.3333, 0.3558], ["Ga", 0.8333, 0.6667, 0.3558], ["Ga", 0.8333, 0.1667, 0.3558], ["N", 0.1667, 0.6667, 0.3429], ["N", 0.3333, 1.0, 0.3429], ["N", 0.1667, 0.1667, 0.3429], ["N", 0.3333, 0.5, 0.3429], ["N", 0.5, 0.8333, 0.3429], ["N", 0.5, 0.3333, 0.3429], ["N", 0.6667, 0.6667, 0.3429], ["N", 0.8333, 1.0, 0.3429], ["N", 0.6667, 0.1667, 0.3429], ["N", 0.8333, 0.5, 0.3429], ["N", 0.0, 0.8333, 0.3429], ["N", 1.0, 0.3333, 0.3429], ["H", 0.3333, 1.0, 0.3223], ["H", 0.1667, 0.1667, 0.3223], ["H", 0.3333, 0.5, 0.3223], ["H", 0.5, 0.8333, 0.3223], ["H", 0.6667, 0.6667, 0.3223], ["H", 0.6667, 0.1667, 0.3223], ["H", 0.8333, 0.5, 0.3223], ["H", 0.0, 0.8333, 0.3223], ["H", 1.0, 0.3333, 0.3223], ["Ga", 0.9998, 0.5008, 0.0001], ["Ga", 0.1665, 0.8423, 0.9995], ["Ga", 0.9953, 0.9978, 0.0031], ["Ga", 0.1621, 0.326, 0.9993], ["Ga", 0.3384, 0.6725, 0.9989], ["Ga", 0.3343, 0.1705, 0.0001], ["Ga", 0.5004, 0.5011, 0.0043], ["Ga", 0.6641, 0.8366, 0.0006], ["Ga", 0.5006, 0.9968, 0.9998], ["Ga", 0.6708, 0.3343, 0.0003], ["Ga", 0.8323, 0.6669, 0.9991], ["Ga", 0.8321, 0.1688, 0.9991], ["N", 0.1682, 0.672, 0.0105], ["N", 0.3362, 0.0049, 0.0121], ["N", 0.1662, 0.1643, 0.0137], ["N", 0.3298, 0.4976, 0.0113], ["N", 0.4984, 0.8326, 0.015], ["N", 0.504, 0.3356, 0.0127], ["N", 0.6666, 0.6688, 0.0126], ["N", 0.8313, 0.0037, 0.0131], ["N", 0.6651, 0.1653, 0.013], ["N", 0.8344, 0.5036, 0.0132], ["N", 0.9969, 0.8303, 0.0137], ["N", 0.0021, 0.3341, 0.0127], ["Ga", 0.167, 0.6677, 0.0513], ["Ga", 0.3343, 0.0006, 0.0519], ["Ga", 0.1669, 0.1667, 0.0527], ["Ga", 0.3314, 0.4999, 0.0522], ["Ga", 0.4998, 0.8336, 0.0529], ["Ga", 0.501, 0.3326, 0.0527], ["Ga", 0.6681, 0.6684, 0.0526], ["Ga", 0.8325, 0.0012, 0.0524], ["Ga", 0.6663, 0.1657, 0.0521], ["Ga", 0.8336, 0.5009, 0.0522], ["Ga", 0.9996, 0.8321, 0.0526], ["Ga", 0.9999, 0.3329, 0.052], ["N", 0.0, 0.5, 0.0652], ["N", 0.1667, 0.8333, 0.0652], ["N", 0.0, 0.0, 0.0652], ["N", 0.1667, 0.3333, 0.0652], ["N", 0.3333, 0.6667, 0.0652], ["N", 0.3333, 0.1667, 0.0652], ["N", 0.5, 0.5, 0.0652], ["N", 0.6667, 0.8333, 0.0652], ["N", 0.5, 0.0, 0.0652], ["N", 0.6667, 0.3333, 0.0652], ["N", 0.8333, 0.6667, 0.0652], ["N", 0.8333, 0.1667, 0.0652], ["Ga", 0.0, 0.5, 0.1046], ["Ga", 0.1667, 0.8333, 0.1046], ["Ga", 0.0, 0.0, 0.1046], ["Ga", 0.1667, 0.3333, 0.1046], ["Ga", 0.3333, 0.6667, 0.1046], ["Ga", 0.3333, 0.1667, 0.1046], ["Ga", 0.5, 0.5, 0.1046], ["Ga", 0.6667, 0.8333, 0.1046], ["Ga", 0.5, 0.0, 0.1046], ["Ga", 0.6667, 0.3333, 0.1046], ["Ga", 0.8333, 0.6667, 0.1046], ["Ga", 0.8333, 0.1667, 0.1046], ["N", 0.1667, 0.6667, 0.1175], ["N", 0.3333, 1.0, 0.1175], ["N", 0.1667, 0.1667, 0.1175], ["N", 0.3333, 0.5, 0.1175], ["N", 0.5, 0.8333, 0.1175], ["N", 0.5, 0.3333, 0.1175], ["N", 0.6667, 0.6667, 0.1175], ["N", 0.8333, 1.0, 0.1175], ["N", 0.6667, 0.1667, 0.1175], ["N", 0.8333, 0.5, 0.1175], ["N", 0.0, 0.8333, 0.1175], ["N", 1.0, 0.3333, 0.1175], ["Ga", 0.1667, 0.6667, 0.1569], ["Ga", 0.3333, 1.0, 0.1569], ["Ga", 0.1667, 0.1667, 0.1569], ["Ga", 0.3333, 0.5, 0.1569], ["Ga", 0.5, 0.8333, 0.1569], ["Ga", 0.5, 0.3333, 0.1569], ["Ga", 0.6667, 0.6667, 0.1569], ["Ga", 0.8333, 1.0, 0.1569], ["Ga", 0.6667, 0.1667, 0.1569], ["Ga", 0.8333, 0.5, 0.1569], ["Ga", 0.0, 0.8333, 0.1569], ["Ga", 1.0, 0.3333, 0.1569], ["N", 0.0, 0.5, 0.1698], ["N", 0.1667, 0.8333, 0.1698], ["N", 0.0, 0.0, 0.1698], ["N", 0.1667, 0.3333, 0.1698], ["N", 0.3333, 0.6667, 0.1698], ["N", 0.3333, 0.1667, 0.1698], ["N", 0.5, 0.5, 0.1698], ["N", 0.6667, 0.8333, 0.1698], ["N", 0.5, 0.0, 0.1698], ["N", 0.6667, 0.3333, 0.1698], ["N", 0.8333, 0.6667, 0.1698], ["N", 0.8333, 0.1667, 0.1698], ["Ga", 0.0, 0.5, 0.2092], ["Ga", 0.1667, 0.8333, 0.2092], ["Ga", 0.0, 0.0, 0.2092], ["Ga", 0.1667, 0.3333, 0.2092], ["Ga", 0.3333, 0.6667, 0.2092], ["Ga", 0.3333, 0.1667, 0.2092], ["Ga", 0.5, 0.5, 0.2092], ["Ga", 0.6667, 0.8333, 0.2092], ["Ga", 0.5, 0.0, 0.2092], ["Ga", 0.6667, 0.3333, 0.2092], ["Ga", 0.8333, 0.6667, 0.2092], ["Ga", 0.8333, 0.1667, 0.2092], ["N", 0.1667, 0.6667, 0.2221], ["N", 0.3333, 1.0, 0.2221], ["N", 0.1667, 0.1667, 0.2221], ["N", 0.3333, 0.5, 0.2221], ["N", 0.5, 0.8333, 0.2221], ["N", 0.5, 0.3333, 0.2221], ["N", 0.6667, 0.6667, 0.2221], ["N", 0.8333, 1.0, 0.2221], ["N", 0.6667, 0.1667, 0.2221], ["N", 0.8333, 0.5, 0.2221], ["N", 0.0, 0.8333, 0.2221], ["N", 1.0, 0.3333, 0.2221], ["H", 0.3333, 1.0, 0.2426], ["H", 0.1667, 0.1667, 0.2426], ["H", 0.3333, 0.5, 0.2426], ["H", 0.5, 0.8333, 0.2426], ["H", 0.6667, 0.6667, 0.2426], ["H", 0.6667, 0.1667, 0.2426], ["H", 0.8333, 0.5, 0.2426], ["H", 0.0, 0.8333, 0.2426], ["H", 1.0, 0.3333, 0.2426], ["O", 0.5226, 0.5185, 0.598], ["Pr", 0.512, 0.3705, 0.7865], ["O", 0.8606, 0.5788, 0.9232], ["O", 0.7408, 0.2516, 0.8298], ["O", 0.7653, 0.4275, 0.8801], ["O", 0.0226, 0.0747, 0.8194], ["O", 0.9873, 0.6986, 0.7147], ["O", 0.8864, 0.23, 0.6021], ["O", 0.6841, 0.6535, 0.8526], ["O", 0.6199, 0.7817, 0.7], ["O", 0.3987, 0.8618, 0.6342], ["O", 0.794, 0.7388, 0.7241], ["O", 0.2387, 0.2041, 0.8491], ["P", 0.5095, 0.8366, 0.9518], ["O", 0.4656, 0.8831, 0.7157], ["Pr", 0.578, 0.7959, 0.8776], ["O", 0.2689, 0.2381, 0.7983], ["O", 0.1866, 0.651, 0.6442], ["P", 0.8509, 0.7855, 0.8545], ["O", 0.9535, 0.4897, 0.7407], ["O", 0.9694, 0.4704, 0.9637], ["O", 0.9086, 0.6249, 0.6555], ["O", 0.5963, 0.6118, 0.8017], ["O", 0.1638, 0.9108, 0.9645], ["P", 0.4462, 0.6122, 0.7507], ["P", 0.8124, 0.4828, 0.6654], ["P", 0.6522, 0.6449, 0.6102], ["O", 0.6049, 0.7459, 0.7498], ["O", 0.0327, 0.5582, 0.6018], ["O", 0.4217, 0.2931, 0.8854], ["O", 0.4159, 0.1281, 0.8514], ["P", 0.0671, 0.9459, 0.9485], ["P", 0.8756, 0.4783, 0.9008], ["O", 0.7545, 0.5278, 0.8181], ["P", 0.9395, 0.7677, 0.7372], ["O", 0.4912, 0.3773, 0.8369], ["O", 0.8407, 0.8958, 0.8695], ["O", 0.7622, 0.3557, 0.649], ["O", 0.3976, 0.7211, 0.6742], ["P", 0.5488, 0.4781, 0.6599], ["O", 0.5189, 0.8401, 0.9223], ["P", 0.3721, 0.0454, 0.8226], ["O", 0.6644, 0.4796, 0.6768], ["P", 0.3089, 0.7818, 0.6606], ["O", 0.7281, 0.7195, 0.9173], ["O", 0.4943, 0.3454, 0.6394], ["O", 0.7041, 0.3375, 0.964], ["P", 0.826, 0.6921, 0.9317], ["O", 0.7212, 0.4046, 0.7645], ["P", 0.9913, 0.557, 0.7117], ["O", 0.955, 0.5091, 0.7906], ["P", 0.7868, 0.1897, 0.8511], ["O", 0.1883, 0.6717, 0.839], ["O", 0.2963, 0.3368, 0.922], ["P", 0.7085, 0.6343, 0.8207], ["O", 0.4904, 0.9583, 0.9638], ["O", 0.9857, 0.1508, 0.6411], ["O", 0.492, 0.1207, 0.636], ["O", 0.6528, 0.7805, 0.6028], ["P", 0.0996, 0.9352, 0.6185], ["O", 0.4457, 0.7313, 0.8379], ["O", 0.8359, 0.3456, 0.9222], ["O", 0.1314, 0.2718, 0.5993], ["Pr", 0.9485, 0.5157, 0.8393], ["P", 0.4555, 0.4214, 0.9056], ["O", 0.9448, 0.7305, 0.8622], ["P", 0.1459, 0.5556, 0.6193], ["O", 0.8047, 0.9763, 0.7312], ["O", 0.3828, 0.696, 0.9631], ["O", 0.7893, 0.6546, 0.6005], ["O", 0.3644, 0.1801, 0.6022], ["P", 0.3381, 0.7723, 0.8459], ["O", 0.9847, 0.8342, 0.9275], ["O", 0.3773, 0.912, 0.8263], ["O", 0.4622, 0.1372, 0.8009], ["O", 0.1277, 0.9689, 0.6465], ["P", 0.242, 0.241, 0.946], ["O", 0.3934, 0.6215, 0.7203], ["O", 0.6272, 0.3118, 0.601], ["O", 0.6372, 0.6166, 0.6408], ["O", 0.0225, 0.5428, 0.8926], ["O", 0.6531, 0.0218, 0.6487], ["P", 0.8742, 0.5058, 0.7664], ["O", 0.8943, 0.66, 0.7616], ["O", 0.9712, 0.9726, 0.9664], ["O", 0.1648, 0.8662, 0.602], ["P", 0.5426, 0.0064, 0.6311], ["O", 0.8552, 0.4574, 0.6952], ["P", 0.0131, 0.2495, 0.6197], ["O", 0.0386, 0.9099, 0.7443], ["O", 0.0838, 0.4091, 0.6319], ["O", 0.4528, 0.538, 0.8918], ["O", 0.5535, 0.4309, 0.9265], ["O", 0.2617, 0.8598, 0.6761], ["P", 0.1726, 0.134, 0.8184], ["O", 0.9279, 0.2886, 0.8621], ["O", 0.3492, 0.2342, 0.9646], ["O", 0.2762, 0.5978, 0.6017], ["P", 0.4999, 0.243, 0.6192], ["O", 0.8118, 0.6752, 0.9627], ["O", 0.3648, 0.6363, 0.7711], ["P", 0.8359, 0.3399, 0.953], ["O", 0.1484, 0.2785, 0.9626], ["O", 0.8356, 0.2064, 0.9624], ["P", 0.4661, 0.7633, 0.7042], ["O", 0.6965, 0.0481, 0.8622], ["O", 0.121, 0.576, 0.7007], ["P", 0.3972, 0.2614, 0.8544], ["O", 0.1563, 0.0876, 0.9328], ["O", 0.4311, 0.4782, 0.6723], ["O", 0.0084, 0.9704, 0.6014], ["O", 0.5637, 0.0109, 0.6002], ["O", 0.2149, 0.0086, 0.8199], ["O", 0.6453, 0.8504, 0.9649], ["P", 0.7159, 0.8284, 0.727], ["O", 0.4571, 0.4819, 0.7516], ["O", 0.8443, 0.789, 0.8216], ["O", 0.3732, 0.8274, 0.8744]]}, "definitions": "The barrier for holes is the channel's valence edge less the insulator's, and that for electrons is the insulator's conduction edge less the channel's. By our own rule, the glass's valence edge passes over one filled level for every 20 anions, which in oxides usually puts it 0.2 to 0.7 eV under the highest, and with nitrogen can put it further. Its conduction edge passes over up to as many empty levels that are spread over fewer than ten atoms.", "run_times": ["r²SCAN and HSE06 on the channel's crystal in our DFT code (4 atoms): 11 s on 16 vCPUs (Intel Xeon).", "melt, quench and vibrations of the glass with PET-MAD, 6 runs (109 atoms): 1,444 to 2,428 s each on 4 vCPUs (AMD EPYC, Intel Xeon).", "r²SCAN relaxation of the glass in our DFT code, 6 runs (109 atoms): 624 to 839 s each on 16 vCPUs (Intel Xeon).", "levels of the glass in our DFT code, once with HSE06 and twice with dielectric-dependent PBE0, 6 runs (109 atoms): 352 to 709 s each on 16 vCPUs (Intel Xeon).", "melt and quench of the insulator on the channel with PET-MAD, 10 runs (286 atoms): 937 to 1,211 s each on 16 vCPUs (AMD EPYC, Intel Xeon).", "r²SCAN relaxation of the stack in our DFT code, 10 runs (376 atoms): 706 to 2,270 s each on 16 vCPUs (Intel Xeon)."]}